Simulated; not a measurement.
{"formula": "Rh2NiSb", "space_group": "Pmmn", "property": "orbital make-up of the electronic states", "method": {"name": "r²SCAN, with Löwdin's projections of the states", "program": "our DFT code", "known_error": "In our tests on 61 crystals, our DFT code and VASP agreed within 0.05 eV on a centre and 1 point on a share nine times in ten, but another choice of orbitals often changes a share by 10 to 60% of itself, and typically moves a centre by 0.1 eV, or by 0.3 for an early metal's d and 0.7 for a metal's p."}, "notes": ["Our DFT code projects the states on free atoms' orbitals, made orthogonal by Löwdin's method, and our own script averages over energy, so counts and shares are approximate.", "A shell's centre is the mean energy of the middle 80% of its filled states, over all its element's atoms, and its marks are the means around their 10% and 90% points. Its count includes its share of the bonds, so a formally empty shell has one too.", "Energies are from the Fermi level, and states are counted down to −12 eV, or −17 for Sb 5s and Sb 5p. A shell may have gaps between its marks, so its centre is a mean and needn't be a level. Weight in a distant band can pull a mark far out, and the centre too.", "Densities of states are of both spins, and are converged to about 5%, except beside narrow peaks and in dips. Those at the Fermi level are averaged over about 0.1 eV, so beside a steep edge they take in its tail.", "The rest of the states lies in shells that aren't named, such as most elements' outer s, or in no orbital, as between the atoms. Most metals' empty p shells aren't projected on, so their neighbours' counts and shares take in part of that weight.", "These states are calculated without spin–orbit coupling, which would split Sb 5p.", "The remaining notes are on the crystal's structure and ground state.", "r²SCAN can give a metal moments that are too large, or that the real one lacks, and can choose the wrong order."], "caution": "The crystal's structure or ground state is in some doubt; see the notes after the results.", "structure": {"origin_choice": 2, "cell": {"a": 4.425, "b": 5.716, "c": 4.565}, "sites": [["Rh", "4e", 0.25, 0.5035, 0.2049], ["Ni", "2a", 0.25, 0.25, 0.7138], ["Sb", "2b", 0.25, 0.75, 0.7035]], "relaxed_in": "r²SCAN", "starting_structure": "a calculated one from the Alexandria database"}, "values": {"filled_shells": {"Rh 4d": {"electrons_per_atom": 8.5, "centre_eV": -2.83, "lower_mark_eV": -5.3, "upper_mark_eV": -0.8}, "Ni 3d": {"electrons_per_atom": 8.8, "centre_eV": -1.77, "lower_mark_eV": -3.7, "upper_mark_eV": -0.6}, "Sb 5s": {"electrons_per_atom": 1.5, "centre_eV": -11.11, "lower_mark_eV": -11.9, "upper_mark_eV": -6.5}, "Sb 5p": {"electrons_per_atom": 3.3, "centre_eV": -5.2, "lower_mark_eV": -6.9, "upper_mark_eV": -1.9}}, "states_at_the_fermi_level_per_eV_per_atom": 0.72, "mean_states_per_eV_per_atom_in_ranges_from_the_fermi_level": {"−1.5 to 0 eV": 1.45, "−0.3 to 0 eV": 0.9, "0 to 0.3 eV": 0.74, "0 to 1.5 eV": 0.56}, "shares_at_the_fermi_level_percent": {"Rh 4d": 48, "Ni 3d": 38, "Sb 5p": 8, "Sb 5s": 1, "the rest": 6}, "states_at_the_fermi_level_per_eV_per_atom_of_its_element": {"Rh 4d": 0.69, "Ni 3d": 1.08, "Sb 5s": 0.024, "Sb 5p": 0.23}}, "ground_state": {"method": "r²SCAN", "program": "our DFT code", "energy_above_hull_meV_per_atom": 53, "magnetic_order": "ferromagnetic", "kind_of_order_is_decided_in_this_method": false}, "notes_on_the_results": {"notes": ["Within 1.5 eV of the Fermi level the density of states, per eV and atom and averaged over about 0.1 eV, is highest (2.14) at −1.10 eV. Within 1.5 eV of the Fermi level it is lowest (0.41) at the upper end of that range.", "The remaining notes are on the crystal's structure and ground state.", "Another structure of this formula, one from Alexandria in space group I4/mmm, lies 29 meV per atom below the crystal.", "The magnetic order is undecided, since the lowest states are too close to rank with confidence."]}, "run_times": {"this_property": ["Our DFT code, r²SCAN single point with density of states (8 atoms, 384 k-points, 2,700-point k-mesh for the density of states, spin-polarised): 1.7 min on 16 vCPUs (Intel Xeon)."]}}